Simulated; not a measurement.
{"formula": "ScHfZn", "space_group": "I4mm", "property": "optical response and colour of a metal", "method": {"name": "r²SCAN", "program": "dft", "known_error": "In our tests on 21 metals, its reflectance near 633 nm missed the measured one by 4 percentage points in the median, but by 19 to 28 in copper, TiN and AuAl₂, and in an earlier test by 38 in VN."}, "notes": ["The spectrum is that of independent particles, without local fields or spin–orbit coupling. The free electrons' damping isn't calculated, but taken as 0.1 eV. The transitions between bands are smeared by 0.1 eV, and their lifetimes, which would smooth peaks and dips, are left out.", "A reflectance is a flat surface's at normal incidence, and the colour is that of its mirror reflection in daylight. They and ε are means over polarisations. The film is free-standing and has that mean ε, and the sunlight is AM1.5G. The sphere is far smaller than the wavelength, and a value for a range is a mean over photon energy. The dip is the lowest clear local minimum from 390 to 750 nm, and its place is only rough.", "The lowest plasmon is taken as the first energy at which ε₁ rises through zero with an ε₂ under 2, or under 5 if that zero is sharp. The strongest peak of energy loss can lie far higher. Over 8 eV ε₁ often grazes zero, so the plasmon can be many eV wide, and another zero could have counted. Its energy hasn't been tested against measurement."], "structure": {"cell": {"a": 3.168, "c": 11.871}, "sites": [["Sc", "2a", 0, 0, 0], ["Hf", "2a", 0, 0, 0.3149], ["Zn", "2a", 0, 0, 0.6596]], "relaxed_in": "r²SCAN", "starting_structure": "a calculated one from the Alexandria database"}, "values": {"unscreened_plasma_energy_of_free_electrons_eV": 3.2, "least_unscreened_plasma_energy_over_polarisations_eV": 2.01, "polarisation_of_plasmon_and_onset": "across c", "lowest_plasmon_eV": 14.82, "interband_onset_eV": null, "reflectance_percent": {"450 nm": 49, "550 nm": 50, "633 nm": 52, "650 nm": 52}, "permittivity_at_633_nm": {"ε1": -0.44, "ε2": 17}, "dip_in_reflectance": {"wavelength_nm": 460, "reflectance_percent": 47}, "interband_ε2": {"0.5 eV": 51, "0.75 eV": 45, "1 eV": 37, "1.25 eV": 30, "1.5 eV": 20, "2 eV": 17, "3 eV": 16, "5 eV": 8.2}, "plasmonic_quality_−ε1/ε2_at_633_nm": 0.03, "colour_CIELAB": {"L*": 76, "a*": 1, "b*": 0, "C*": 1}, "sunlight_absorbed_by_an_opaque_piece_percent": 44, "daylight_through_a_10_nm_film_percent": 27, "width_of_hyperbolic_range_eV": 0.0, "absorption_of_a_small_sphere_in_water_um2_per_um3": {"400 to 700 nm": 15, "700 to 1350 nm": 6.0}, "mean_interband_ε2_from_800_to_2500_nm": 36}, "ground_state": {"method": "r²SCAN", "program": "dft", "energy_above_hull_meV_per_atom": 75, "magnetic_order": "none"}, "notes_on_the_results": {"notes": ["The free electrons' plasma energy is 3.20 eV (3.7 across c and 2.0 along c). The plasmon is given for light polarised across c, where the crystal conducts best. That polarisation's ε₁ first rises through zero at 1.52 eV, but with an ε₂ of 18 that is too damped to count as a plasmon. The lowest zero that is sharp, or has little loss, is the plasmon at 14.82 eV. By axis, the lowest plasmons are: none under 8 eV (a zero at 1.52 eV is too damped) across c and 7.11 eV (a zero at 0.15 eV is too damped) along c.", "Up to 8 eV, the mean ε₂ of the transitions between bands has local peaks of 20 at 2.9 eV, 6.7 at 6.4 eV and 6.2 at 7.4 eV. For light polarised across c, the ε₂ of the transitions between bands is already over 1 at 0.3 eV, the lowest energy that is looked at, so no onset is given. A clear window, in which it stays under 1 just above the plasmon, is looked for only where the plasmon lies under 5 eV.", "At 633 nm, by axis, ε is 2.2 + 16i across c and −5.6 + 20i along c. Depending on the polarisation, it reflects 48% across c and 60% along c, a contrast of 12 points.", "The absorption of a small sphere of it in water has no strong, clear peak between 0.5 and 5 eV, but rises to 64 μm² per μm³ by 5 eV. The sphere's plasmon needs ε₁ near −3.5 and a small ε₂.", "From 1.52 eV to 2.87 eV, ε₁ is negative for one polarisation and positive for another, and that is the widest of several such stretches. But to count as hyperbolic it has to be larger in size than ε₂ in both, and no such range is 0.05 eV wide. Within that stretch it comes nearest at 2.14 eV, where ε is 4.2 + 16i across c and −4.0 + 15i along c."]}, "run_times": {"this_property": ["r²SCAN single point with independent-particle optics (3 atoms, 1,125 k-points, 53 bands, k·p interpolation between the k-points): 30 s on 4 vCPUs (AMD EPYC)."]}}